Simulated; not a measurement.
{"formula": "Ti3RhPt2", "space_group": "P4/mmm", "property": "relaxed structure and formation energy", "method": {"name": "r²SCAN", "program": "dft", "known_error": "On alloys and other crystals with few anions or none in our tests, it missed measured formation enthalpies by 0.05 eV per atom and volumes by 1.5% on average. Its competing phases and elements may have used any of our builds. Put on one zero, their energies agreed within 0.13 meV per atom in nine of ten, but about one magnetic run in fifty ended in another state."}, "notes": ["A learned potential took the relaxation's first steps, and DFT finished it. No distortion of lower symmetry was looked for, except any that an order of spins or orbitals brings, so the crystal may be unstable against one.", "The values with spin–orbit coupling rest on a further run, with no atom moved and the spins started along c. All the others leave it out.", "The hull is built from a list of measured and predicted phases of these elements, in the same method. Most of those were relaxed by a learned potential and then loosely by DFT, which in a few left the potential's cell as it was.", "In our tests the cohesive energies of 22 transition metals missed by 0.4 eV per atom on average, and a compound carries its elements' errors in proportion.", "The states at the Fermi level are averaged over about 0.1 eV.", "A label such as Ti1 counts that element's sites, in the structure's order.", "The formation energy is relative to ω-Ti (lower in r²SCAN than its usual form), fcc Rh and fcc Pt.", "Our list of phases has no other structure of this formula, so none was compared.", "r²SCAN can give a metal moments that are too large, or that the real one lacks, and can choose the wrong order."], "values": {"formation_energy_eV_per_atom": -0.907, "energy_above_hull_meV_per_atom": 35, "cohesive_energy_eV_per_atom": 6.05, "band_gap_eV": 0.0, "states_at_fermi_level_per_eV_per_atom": 0.75, "unenhanced_sommerfeld_coefficient_mJ_per_K2_per_mol_of_atoms": 1.77, "density_g_per_cm3": 11.62, "volume_Å3_per_atom": 15.17, "magnetic_order": "antiferromagnetic", "kind_of_order_is_decided_in_this_method": true, "net_moment_μB_per_formula_unit": 0.0, "formation_energy_with_spin_orbit_eV_per_atom": -0.9, "band_gap_with_spin_orbit_eV": 0.0, "states_at_fermi_level_with_spin_orbit_per_eV_per_atom": 0.75, "dimensions_of_bonding": 3, "is_polar": false, "nearest_neighbours_Å": {"Ti–Rh": 2.68, "Ti–Pt": 2.78}, "neighbours": {"Ti1": "8 Pt at 2.78 Å and 4 Ti at 2.85 Å [cuboctahedron]", "Ti2": "4 Rh at 2.68 Å, 4 Pt at 2.78 Å and 4 Ti at 2.85 Å [cuboctahedron]", "Rh": "8 Ti at 2.68 Å and 4 Rh at 2.85 Å [cuboctahedron]", "Pt": "8 Ti at 2.78 Å and 4 Pt at 2.85 Å [cuboctahedron]"}, "shortest_distances_of_other_pairs_Å": {"Rh–Pt": 3.69}, "lowest_mixture_of_other_formulas": [{"formula": "TiPt", "space_group": "P2_1/m", "share_of_atoms": 0.667, "formation_energy_eV_per_atom": -1.005, "structure_is_by_analogy": true}, {"formula": "TiRh", "space_group": "Cmcm", "share_of_atoms": 0.333, "formation_energy_eV_per_atom": -0.814, "structure_is_by_analogy": true}], "energy_above_that_mixture_meV_per_atom": 35}, "structure": {"cell": {"a": 2.847, "c": 11.231}, "sites": [["Ti", "1a", 0, 0, 0], ["Ti", "2g", 0, 0, 0.3419], ["Rh", "1d", 0.5, 0.5, 0.5], ["Pt", "2h", 0.5, 0.5, 0.171]], "relaxed_in": "r²SCAN", "before_relaxation": {"source": "a calculated one from the Alexandria database", "space_group": "P4/mmm", "cell": {"a": 2.867, "c": 11.227}, "sites": [["Ti", "1a", 0, 0, 0], ["Ti", "2g", 0, 0, 0.3415], ["Rh", "1d", 0.5, 0.5, 0.5], ["Pt", "2h", 0.5, 0.5, 0.1709]]}}, "run_times": {"relaxation_and_ground_state": ["The learned potential PET-MAD, first guess at the structure, which DFT may not use (6 atoms): 12 s on 4 vCPUs (AMD EPYC).", "r²SCAN single point, 18 runs: from 7 s (6 atoms, 324 k-points, light settings) to 73 s (12 atoms, 216 k-points, spin-polarised, light settings) on 4 vCPUs, summing to 9.1 min.", "r²SCAN single point (12 atoms, 576 k-points, spin-polarised): 20 s on 16 vCPUs (AMD EPYC).", "r²SCAN relaxation, 2 runs (spin-polarised, 4 steps): 11 s (6 atoms, 392 k-points) and 26 s (12 atoms, 576 k-points) on 16 vCPUs (AMD EPYC).", "r²SCAN single point, 4 runs (12 atoms, spin-polarised, light settings): from 87 s (196 k-points) to 2.5 min (200 k-points) on 4 vCPUs, summing to 7.7 min.", "r²SCAN single point with band energies (12 atoms, 576 k-points, bands at 147 k-points, spin-polarised): 32 s on 16 vCPUs (AMD EPYC).", "r²SCAN single point with density of states (12 atoms, 98 k-points, 784-point k-mesh for the density of states, spin-polarised): 21 s on 16 vCPUs (AMD EPYC).", "r²SCAN+SOC single point with density of states (12 atoms, 98 k-points, 784-point k-mesh for the density of states): 40 s on 16 vCPUs (AMD EPYC).", "Together these used 1.8 vCPU-hours."]}}